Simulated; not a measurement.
{"formula": "Ti4AlGe7", "space_group": "I-4m2", "property": "plasma frequency and Fermi velocity", "method": {"name": "r²SCAN", "program": "The DFT code and BoltzTraP2 26.3.1", "known_error": "In our tests on 28 metals, its plasma frequencies missed the measured ones by 13% in the median and were mostly too high, most of all in the magnets Fe and FeSn, at 1.7 and 2.6 times the measured."}, "notes": ["BoltzTraP2 interpolated the bands from 684 irreducible k-points. The sums over the Fermi surface are at 300 K, without spin–orbit coupling. The plasma frequency is Drude's, unscreened. All electrons are taken to have one mean free path λ, which isn't calculated. Correlations that make electrons heavier are left out."], "structure": {"cell": {"a": 3.668, "c": 28.391}, "sites": [["Ti", "4e", 0, 0, 0.1774], ["Ti", "4f", 0, 0.5, 0.0746], ["Al", "2a", 0, 0, 0], ["Ge", "2b", 0, 0, 0.5], ["Ge", "2c", 0, 0.5, 0.25], ["Ge", "2d", 0, 0.5, 0.75], ["Ge", "4e", 0, 0, 0.3458], ["Ge", "4f", 0, 0.5, 0.5902]], "relaxed_in": "r²SCAN", "starting_structure": "a calculated one from the Materials Project"}, "values": {"plasma_frequency_eV": 2.31, "rms_fermi_velocity_1e5_m_per_s": 3.83, "resistivity_times_mean_free_path_1e-16_ohm_m2": 37.2, "lowest_plasma_frequency_eV": 1.4, "highest_plasma_frequency_eV": 2.65, "resistivity_times_mean_free_path_along_best_axis_1e-16_ohm_m2": 28.4, "resistivity_times_mean_free_path_along_worst_axis_1e-16_ohm_m2": 96.6}, "ground_state": {"method": "r²SCAN", "program": "dft", "energy_above_hull_meV_per_atom": 9, "magnetic_order": "none"}, "notes_on_the_results": {"notes": ["The plasma frequency is 2.65 eV in the ab plane and 1.40 along c, with a root mean square of 2.31. On their own k-mesh, these sums have 0.22 states per eV and atom at the Fermi level.", "The resistivity times λ is 28.4 × 10⁻¹⁶ Ω m² in the ab plane and 96.6 along c, with a harmonic mean of 37.2."]}, "run_times": {"this_property": ["r²SCAN single point with band energies (12 atoms, 256 k-points, bands at 51 k-points): 28 s on 4 vCPUs (AMD EPYC).", "r²SCAN single point with band energies, 6 runs (12 atoms, 256 k-points): from 14 s (bands at 132 k-points) to 53 s (bands at 684 k-points) on 16 vCPUs (AMD EPYC), summing to 3.1 min.", "BoltzTraP2, band interpolation and Boltzmann transport, 4 runs (12 atoms): from 4 s (5 bands, 51 irreducible k-points) to 6 s (6 bands, 684 irreducible k-points) on 4 vCPUs (AMD EPYC), summing to 18 s.", "Together these used 52 vCPU-minutes."]}}